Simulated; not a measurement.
{"formula": "Cu2HgSiTe2Se2", "space_group": "C2", "property": "electric field gradients and quadrupole couplings", "method": {"name": "r²SCAN+rVV10", "program": "dft", "known_error": "These runs use's own PAW data, which differ from the ground state's."}, "notes": ["The gradients are for atoms at rest. Vzz is the tensor's principal value of largest size. A coupling is the size of eQVzz/h, for the isotope's tabulated quadrupole moment Q (Stone, IAEA, INDC(NDS)-0833, 2021).", "Spin–orbit coupling is left out, which can move the gradients at and beside Hg and Te. In our tests it moved some heavy elements' by next to nothing, and Bi's in Bi₂Se₃ by over half.", "We haven't compared a gradient at Hg with measurement, so the known error doesn't cover it.", "The remaining notes are on the crystal's structure and ground state.", "The ground state's two gaps alone don't show whether spin–orbit coupling has inverted the bands.", "r²SCAN+rVV10 puts Cu's and Ag's filled d levels too high, so such a compound's gap is typically 0.6 to 1.1 eV too narrow, and can close."], "values": {"sites": {"Cu": {"Vzz_1e21_V_per_m2": -1.22, "asymmetry": 0.3, "isotope": "63Cu", "quadrupole_coupling_size_MHz": 6.49, "highest_NQR_line_MHz": 3.29}, "Hg": {"Vzz_1e21_V_per_m2": 11.7, "asymmetry": 0.3, "Vzz_axis": "at 44° to its shortest bond (to Se)", "isotope": "201Hg", "quadrupole_coupling_size_MHz": 109, "highest_NQR_line_MHz": 55.6}, "Si": {"Vzz_1e21_V_per_m2": -0.36, "asymmetry": 0.22}, "Te": {"Vzz_1e21_V_per_m2": 35.4, "asymmetry": 0.74}, "Se": {"Vzz_1e21_V_per_m2": 21.7, "asymmetry": 0.55}}}, "structure": {"cell": {"a": 12.661, "b": 5.932, "c": 5.909, "beta": 116.7}, "sites": [["Cu", "4c", 0.2499, 0, 0.2774], ["Hg", "2a", 0, 0.507, 0], ["Si", "2b", 0, 0.0332, 0.5], ["Te", "4c", 0.1391, 0.7859, 0.8607], ["Se", "4c", 0.1297, 0.2366, 0.4011]], "relaxed_in": "r²SCAN+rVV10", "starting_structure": "a calculated one from the Open Quantum Materials Database"}, "ground_state": {"method": "r²SCAN+rVV10", "program": "dft", "energy_above_hull_meV_per_atom": 31, "magnetic_order": "none"}, "run_times": {"this_property": ["r²SCAN+rVV10 single point with electric field gradients (8 atoms, 200 k-points): 28 s on 4 vCPUs (Intel Xeon)."]}}